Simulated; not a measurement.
{"formula": "Sr4In2Ga", "space_group": "R-3m", "property": "plasma frequency and Fermi velocity", "method": {"name": "r²SCAN", "program": "Our DFT code and BoltzTraP2 26.3.1", "known_error": "In our tests on 28 metals, its plasma frequencies missed the measured ones by 13% in the median and were mostly too high, most of all in the magnets Fe and FeSn, at 1.7 and 2.6 times the measured."}, "notes": ["BoltzTraP2 interpolated the bands from 1513 irreducible k-points. The sums over the Fermi surface are at 300 K, without spin–orbit coupling. The plasma frequency is Drude's, unscreened. All electrons are taken to have one mean free path λ, which isn't calculated. Correlations that make electrons heavier are left out.", "These are the figures of the magnetic order that is given, and can change much with that order."], "caution": "The crystal's structure or ground state is in some doubt; see the notes after the results.", "values": {"plasma_frequency_eV": 1.74, "rms_fermi_velocity_1e5_m_per_s": 3.12, "resistivity_times_mean_free_path_1e-16_ohm_m2": 57.2, "lowest_plasma_frequency_eV": 1.72, "highest_plasma_frequency_eV": 1.75, "resistivity_times_mean_free_path_along_best_axis_1e-16_ohm_m2": 56.1, "resistivity_times_mean_free_path_along_worst_axis_1e-16_ohm_m2": 59.4, "spin_polarisation_of_current_percent": -96}, "structure": {"cell": {"a": 5.668, "c": 28.002}, "sites": [["Sr", "6c", 0, 0, 0.123], ["Sr", "6c", 0, 0, 0.3732], ["In", "6c", 0, 0, 0.2506], ["Ga", "3a", 0, 0, 0]], "relaxed_in": "r²SCAN", "starting_structure": "a calculated one from the Alexandria database"}, "ground_state": {"method": "r²SCAN", "program": "our DFT code", "energy_above_hull_meV_per_atom": 86, "magnetic_order": "ferrimagnetic"}, "repeats": [{"of": "a sum over the Fermi surface", "report": ["Fermi surface at 300 K, on the structure that our DFT code relaxed, by BoltzTraP2 on VASP's bands in r²SCAN without spin–orbit coupling.", "The plasma frequency is 1.70 eV in all directions. The root-mean-square velocity is 3.07 × 10⁵ m/s.", "With one mean free path for all electrons, the resistivity times that path is 57.5 × 10⁻¹⁶ Ω m² in the ab plane and 60.5 along c, with a harmonic mean of 58.5.", "The mean plasma frequency is 0.23 eV for the majority spin and 1.69 eV for the minority spin, which add in squares. In this sum the two have 0.02 and 0.42 states per eV and atom, with root-mean-square velocities of 2.13 and 3.10 × 10⁵ m/s. With one relaxation time, the current's spin polarisation is 96%, in favour of the minority spin.", "Each run chooses its own uniform k-mesh, which here has 6,912 points, so part of any difference from another run may be the mesh's."], "run_times": {"this_calculation": ["BoltzTraP2, band interpolation and Boltzmann transport, 4 runs (7 atoms, 7 bands): from 3 s (35 irreducible k-points) to 5 s (663 irreducible k-points) on 4 vCPUs (AMD EPYC), summing to 16 s."]}}], "notes_on_the_results": {"notes": ["The plasma frequency is 1.75 eV in the ab plane and 1.72 along c, with a root mean square of 1.74.", "The resistivity times λ is 56.1 × 10⁻¹⁶ Ω m² in the ab plane and 59.4 along c, with a harmonic mean of 57.2.", "The mean plasma frequency is 0.24 eV for the majority spin and 1.72 eV for the minority spin, which add in squares. In these sums the two spins have 0.02 and 0.42 states per eV and atom, with root-mean-square velocities of 2.06 and 3.16 × 10⁵ m/s. With one relaxation time, the current's spin polarisation is 96%, in favour of the minority spin.", "The remaining notes are on the crystal's structure and ground state.", "DFT often gives a metal weak moments that the real one lacks, so this one's may not be real."]}, "run_times": {"this_property": ["Our DFT code, r²SCAN single point with band energies, 9 runs (7 atoms, 392 k-points, spin-polarised): from 10 s (bands at 35 k-points) to 49 s (bands at 1,513 k-points) on 16 vCPUs, summing to 4.0 min.", "BoltzTraP2, band interpolation and Boltzmann transport, 5 runs (7 atoms, 7 bands): from 3 s (35 irreducible k-points) to 17 s (1,513 irreducible k-points) on 4 vCPUs, summing to 32 s.", "Together these used 66 vCPU-minutes."]}}